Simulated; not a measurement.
{"formula": "Sr4P2Te", "space_group": "Fd-3m", "property": "Seebeck coefficient against doping and temperature", "of": {"carriers": "electrons"}, "method": {"name": "Boltzmann equation at a constant relaxation time, on HSE06's bands with spin–orbit coupling, as our own script fitted them to its levels and r²SCAN's", "program": "The DFT code and BoltzTraP2 26.3.1", "known_error": "In our only tests with gaps over 1 eV in r²SCAN, on three oxides and TiCoSb, whose gaps reach 2.2 eV, it fell short of all 14 measured coefficients, typically by a third."}, "notes": ["BoltzTraP2 interpolated the bands from 41 k-points that symmetry leaves distinct, and misses further points near the edges by about 4 meV.", "Each mass is that of one parabolic band with as many electrons and the same conductivity or Seebeck coefficient.", "While one sign of carrier conducts, the coefficient depends on how the relaxation time changes with energy, and not on its length. The second set of values has scattering in proportion to the density of states, which in doped crystals missed measurements by more, nearly always falling short, and sometimes had the wrong sign.", "The highest power factor is sought among the dopings of 10¹⁷ to 10²¹ per cm³ that give the coefficient the carriers' own sign, and leave the Fermi level within 0.5 eV of the gap.", "Doping only moves the Fermi level in the static crystal's bands, which is crude at 10²¹ per cm³. Phonon drag and polarons are left out, and whether the crystal can be so doped or so heated isn't calculated.", "The remaining notes are on the crystal's structure and ground state.", "The gap in r²SCAN+rVV10 is typically 20 to 30% too narrow, by our tests."], "caution": "Some of these results are doubtful; see the notes after them.", "values": {"net_doping_per_cm3": [1e+18, 1e+19, 1e+20, 1e+21], "seebeck_coefficient_microvolt_per_K": {"300 K": [-382, -194, -63, null], "600 K": [-478, -284, -118, null], "900 K": [-537, -341, -162, -36]}, "seebeck_coefficient_with_scattering_by_density_of_states_microvolt_per_K": {"300 K": [-326, -144, -27, null], "600 K": [-415, -222, -61, null], "900 K": [-469, -273, -95, 23]}, "conductivity_over_relaxation_time_1e18_per_ohm_m_s": {"300 K": [0.062, 0.6, 4.9, null], "600 K": [0.054, 0.53, 4.6, null], "900 K": [0.047, 0.46, 4.1, 21]}, "fermi_level_above_the_conduction_band_bottom_eV": {"300 K": [-0.05, 0.02, 0.16, null], "600 K": [-0.16, -0.03, 0.14, null], "900 K": [-0.3, -0.11, 0.11, 0.48]}, "conductivity_mass_in_electron_masses": {"300 K": [0.46, 0.47, 0.57, null], "600 K": [0.52, 0.53, 0.61, null], "900 K": [0.6, 0.61, 0.68, 1.3]}, "seebeck_mass_in_electron_masses": {"300 K": [0.42, 0.42, 0.46, null], "600 K": [0.44, 0.45, 0.48, null], "900 K": [0.47, 0.47, 0.49, 0.41]}, "highest_power_factor_over_relaxation_time_1e10_W_per_m_K2_s": {"300 K": 2.5, "600 K": 6.5, "900 K": 11}, "doping_at_that_power_factor_per_cm3": {"300 K": 2e+19, "600 K": 7e+19, "900 K": 1e+20}, "seebeck_coefficient_at_that_power_factor_microvolt_per_K": {"300 K": -138, "600 K": -141, "900 K": -150}, "gap_of_these_bands_eV": 2.08}, "structure": {"origin_choice": 2, "cell": {"a": 13.007}, "sites": [["Sr", "32e", 0.2322, 0.2322, 0.2322], ["P", "16c", 0, 0, 0], ["Te", "8b", 0.375, 0.375, 0.375]], "relaxed_in": "r²SCAN+rVV10", "starting_structure": "a calculated one from the Alexandria database"}, "ground_state": {"method": "r²SCAN+rVV10", "program": "dft", "energy_above_hull_meV_per_atom": 77, "magnetic_order": "none"}, "notes_on_the_results": {"notes": ["The bands are r²SCAN's, corrected by a fit to HSE06's own levels at 34 k-points. Near the edges the fit misses a point that is left out of it by about 2 meV, on average.", "The bands have a gap of 2.08 eV, against a gap of 1.74 eV in r²SCAN with spin–orbit coupling.", "Within 0.3 eV of their bottom, the conduction bands have minima at Γ (one valley).", "A null Seebeck coefficient at one doping is where the Fermi level would lie over 0.5 eV beyond the gap, which wasn't calculated.", "The remaining notes are on the crystal's structure and ground state.", "The crystal's relaxation began in space group I4_1/amd with 14 atoms in the primitive cell, and ended within 0.03 Å of the higher symmetry of space group Fd-3m."]}, "run_times": {"this_property": ["r²SCAN single point, 2 runs (14 atoms): 8 s (16 k-points) and 14 s (75 k-points) on 4 vCPUs (AMD EPYC).", "r²SCAN single point with band energies (14 atoms, 16 k-points, bands at 37 k-points): 10 s on 16 vCPUs (AMD EPYC).", "r²SCAN single point with band energies (14 atoms, 16 k-points, bands at 20 k-points): 15 s on 4 vCPUs (AMD EPYC).", "r²SCAN+SOC single point with band energies, 4 runs (14 atoms, 16 k-points): from 14 s (bands at 4 k-points) to 59 s (bands at 49 k-points) on 16 vCPUs (Intel Xeon), summing to 2.0 min.", "Gaussian-process model of a hybrid's correction to the bands, 3 runs: 1 s each on 4 vCPUs (Intel Xeon), summing to 3 s.", "HSE06+SOC single point with band energies, 2 runs (14 atoms, 2×2×2 k-mesh, light settings): 3.1 min (bands at 12 k-points) and 3.2 min (bands at 18 k-points) on 32 vCPUs (Intel Xeon).", "BoltzTraP2, band interpolation and Boltzmann transport (14 atoms, 16 bands, 41 irreducible k-points): 4 s on 4 vCPUs (Intel Xeon).", "BoltzTraP2, band interpolation and search for valleys (14 atoms, 16 bands, 41 irreducible k-points): 2 s on 4 vCPUs (Intel Xeon).", "Together these used 4.0 vCPU-hours."]}}